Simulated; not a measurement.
{"formula": "K3Cd2SbO6", "space_group": "C2/m", "property": "point defect", "of": {"defect": "Mn on Sb's site"}, "method": {"name": "HSE06 supercell at one k-point, with the atoms held where r²SCAN left them after a search in PBEsol, and corrected for its size", "program": "VASP 6.6.1, with our DFT code for the band gap and the permittivities, and pydefect 0.10.1 for the correction", "known_error": "Twelve levels of V to Ni in five semiconductors, none an oxide or halide, lay 0.2 eV too near the valence band on average and up to 0.75."}, "notes": ["Charges from +3 to −2 were calculated, in a supercell of 60 atoms whose images lie 9.8 Å apart. There, at one mean-value k-point, away from Γ, VASP relaxed 34 defect structures with PBEsol, and then, with r²SCAN, the best at each charge that the defect held. A relaxation stops, often at its first step in the second functional, once it is predicted to gain under 4 meV more in the first or 8 meV in the second, and that gain is counted. One that runs out of steps may have up to 50 meV left. The size correction (after Kumagai and Oba) uses a static permittivity of 7.8 to 11.8 by axis.", "Where Mn has a partly filled d or f shell, its levels are less sure, since its structures and spins come from semilocal functionals, and a hybrid too can misplace such a shell.", "Only the nearest neighbours are listed, so longer bonds may be left out.", "The remaining notes are on the crystal's structure and ground state.", "The gap of an oxide of Zn, Cd, In or tetravalent Sn in r²SCAN is often half the real one."], "caution": "Some of these results are doubtful; see the notes after them.", "structure": {"cell": {"a": 5.797, "b": 10.029, "c": 6.353, "beta": 107.64}, "sites": [["K", "2a", 0, 0, 0], ["K", "4g", 0, 0.324, 0], ["Cd", "4h", 0, 0.1659, 0.5], ["Sb", "2d", 0, 0.5, 0.5], ["O", "4i", 0.2735, 0, 0.6895], ["O", "8j", 0.2084, 0.3542, 0.6859]], "relaxed_in": "r²SCAN", "starting_structure": "a calculated one from the Alexandria database"}, "values": {"host_band_gap_eV": 3.33, "stable_charges": [1, 0, -1], "transition_levels": [{"charges": "+1/0", "above_valence_band_eV": 0.45, "below_conduction_band_eV": 2.88}, {"charges": "0/-1", "above_valence_band_eV": 0.93, "below_conduction_band_eV": 2.4}]}, "ground_state": {"method": "r²SCAN", "program": "our DFT code", "energy_above_hull_meV_per_atom": 0, "magnetic_order": "none"}, "notes_on_the_results": {"notes": ["VASP then ran HSE06 on five of the defect's structures and on the perfect cell, with the atoms held. Those are the states that were stable in r²SCAN or might become so, with any other spin that lay lowest in PBEsol but that neither of the two could hold, and the hybrid hasn't tested any other charge. The valence-band top is the perfect cell's highest level, moved by r²SCAN's step from its k-point to the true top, and the gap of 3.3 eV is HSE06's by our DFT code. These values leave out spin–orbit coupling, which hardly changes the ground state's gap.", "As the Fermi level rises through the gap, the defect's charge goes from +1 to 0, then −1. (+1/0) lies 0.45 eV above the valence-band top and 2.88 eV below the conduction-band bottom. (0/−1) lies 0.93 eV above the valence-band top and 2.40 eV below the conduction-band bottom.", "Counting from the valence-band top, the study from r²SCAN's energies, in the same gap, has (+1/0) at 0.80 eV; (0/−1) at 1.32 eV.", "At a charge of +1, with five unpaired electrons and 61% of the atoms' spin on one Mn, it has 6 O at 1.93 Å, where Sb had 6 O at 2.03 Å. At a charge of 0, with four unpaired electrons and 78% of the atoms' spin on one Mn, it has 6 O at 1.95 Å, where Sb had 6 O at 2.03 Å. At a charge of −1, with three unpaired electrons and 91% of the atoms' spin on one Mn, it has 6 O at 1.97 Å, where Sb had 6 O at 2.03 Å.", "In HSE06 some of the charge is in a band at a charge of −2, so that state is left out.", "At a charge of +1, HSE06 leaves a force of 1.7 eV/Å, net of any in the perfect cell, on an atom, so that state might gain up to some tenths of an eV by relaxing.", "In r²SCAN another spin lay about as low at a charge of +1 and 0. The hybrid may not have been run with that spin, so such a charge may be more stable than it seems here.", "HSE06 often makes so wide a gap too narrow, by a few tenths of an eV or, in the widest, by over 2 eV, so levels may lie further from one edge or both than is given, and one just inside the true gap may be missed."]}, "run_times": {"this_property": ["Our DFT code, r²SCAN single point (12 atoms, 60 k-points): 20 s on 4 vCPUs (Intel Xeon Platinum 8259CL).", "Our DFT code, HSE06 single point with band energies (12 atoms, 63 k-points, bands at 4 k-points): 2.4 min on 16 vCPUs (Intel Xeon).", "Our DFT code, r²SCAN single point with band energies (12 atoms, 5×5×5 k-mesh, bands at 4 k-points): 20 s on 4 vCPUs (Intel Xeon).", "Our DFT code, r²SCAN DFPT Γ-point phonons, permittivity and Born charges with their ground state (12 atoms, 100 k-points, further k-points of its own for the field's response): 39 s on 16 vCPUs (Intel Xeon).", "pydefect, finite-size charge corrections, 43 runs: 1 to 3 s each on 4 vCPUs (AMD EPYC), summing to 1.7 min.", "Its runs, timed or not, include those on the perfect crystal, and the semilocal search for the defect's structures."]}}